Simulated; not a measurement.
{"formula": "Cr3RhAs4", "space_group": "P2/m", "property": "electric field gradients and quadrupole couplings", "method": {"name": "r²SCAN", "program": "dft", "known_error": "In our tests on 74 crystals, none a known magnet or with a U, 83 quadrupole couplings lay typically 10% from the measured ones, but small ones can be far off, and in four salts with nearly degenerate d orbitals Fe's Mössbauer splittings were mostly 1.6 to 3 times too large."}, "notes": ["The gradients are for atoms at rest. Vzz is the tensor's principal value of largest size. A coupling is the size of eQVzz/h, for the isotope's tabulated quadrupole moment Q (Stone, IAEA, INDC(NDS)-0833, 2021). A site's number counts its element's sites in the structure's order.", "The gradients are those of the magnetic state, whose order, uneven filling of the orbitals or slight distortion can give a site a gradient or an asymmetry that the structure's symmetry forbids. Where it makes a site's atoms differ, the largest is given. An NQR line leaves out the hyperfine field of that order, which would split it.", "The remaining notes are on the crystal's structure and ground state.", "r²SCAN puts the magnetic metals Cr, Fe and Co too low in energy beside many of their compounds, so one that has been made can seem unstable, most of all where that element is among its competing phases.", "r²SCAN can give a metal moments that are too large, or that the real one lacks, and can choose the wrong order.", "r²SCAN's large moments on Cr made several metals' volumes over 5% too large in our tests."], "caution": "Some of these results are doubtful; see the notes after them.", "values": {"sites": {"Cr1": {"Vzz_1e21_V_per_m2": -1.56, "asymmetry": 0.5, "isotope": "53Cr", "quadrupole_coupling_size_MHz": 5.64, "highest_NQR_line_MHz": 2.94}, "Cr2": {"Vzz_1e21_V_per_m2": -1.0, "asymmetry": 0.09, "isotope": "53Cr", "quadrupole_coupling_size_MHz": 3.64, "highest_NQR_line_MHz": 1.82}, "Cr3": {"Vzz_1e21_V_per_m2": -2.37, "asymmetry": 0.52, "isotope": "53Cr", "quadrupole_coupling_size_MHz": 8.61, "highest_NQR_line_MHz": 4.49}, "Rh": {"Vzz_1e21_V_per_m2": 1.05, "asymmetry": 0.35}, "As1": {"Vzz_1e21_V_per_m2": -6.15, "asymmetry": 0.81, "Vzz_axis": "towards a neighbouring Cr", "isotope": "75As", "quadrupole_coupling_size_MHz": 46.3, "highest_NQR_line_MHz": 25.5}, "As2": {"Vzz_1e21_V_per_m2": 6.57, "asymmetry": 0.29, "Vzz_axis": "at 19° to its shortest bond (to Rh)", "isotope": "75As", "quadrupole_coupling_size_MHz": 49.4, "highest_NQR_line_MHz": 25.0}}}, "structure": {"cell": {"a": 5.495, "b": 3.75, "c": 6.453, "beta": 90.07}, "sites": [["Cr", "1a", 0, 0, 0], ["Cr", "1d", 0.5, 0, 0], ["Cr", "1f", 0, 0.5, 0.5], ["Rh", "1h", 0.5, 0.5, 0.5], ["As", "2m", 0.2588, 0, 0.6647], ["As", "2n", 0.2534, 0.5, 0.1657]], "relaxed_in": "r²SCAN", "starting_structure": "a calculated one from the Open Quantum Materials Database"}, "ground_state": {"method": "r²SCAN", "program": "dft", "energy_above_hull_meV_per_atom": 44, "magnetic_order": "ferrimagnetic"}, "notes_on_the_results": {"notes": ["By Löwdin's projections, As1's p orbital along the axis of Vzz holds 1.29 electrons, and the two across it 1.21 each on average; As2's p orbital along the axis of Vzz holds 1.21 electrons, and the two across it 1.29 each on average. These counts move charge from anions to cations, so they compare only between sites with like neighbours, and to about 0.03 electron. In our tests an imbalance of under 0.2 electron followed the gradient poorly.", "At Cr1, Cr2, Cr3 and Rh, a coarser mesh of k-points may change the gradient by up to a quarter, or by 0.04 × 10²¹ V/m² where it is small.", "Where the asymmetry is near 1, Vzz's sign and axis say little.", "The remaining notes are on the crystal's structure and ground state.", "The crystal's relaxation began in space group Pm with 8 atoms in the primitive cell, and ended within 0.03 Å of the higher symmetry of space group P2/m."]}, "run_times": {"this_property": ["r²SCAN single point with electric field gradients, 2 runs (8 atoms, spin-polarised): 69 s (1,344 k-points) and 2.3 min (2,970 k-points) on 16 vCPUs (AMD EPYC).", "r²SCAN single point (8 atoms, 640 k-points, spin-polarised): 69 s on 16 vCPUs (AMD EPYC).", "Together these used 74 vCPU-minutes."]}}